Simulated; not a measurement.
{"material": "amorphous SiO₂/largely crystalline HfO₂ with an oxide layer of 75% Tc and 25% Ge", "family": "dipole layers between amorphous silica and largely crystalline hafnia", "design": {"dopant": "Ge", "codopant": "Tc", "share": 75}, "added_cations_1e14_per_cm2": {"Ge": 1.81, "Tc": 5.44}, "method": "Learned potentials made this structure. NEP89 quenched the two films, and PET-MAD relaxed them, and then, with every mass set to 25 u, melted the middle of the stack at 5000 K, held it at 3200 K for 4.5 ps, cooled it to 1400 K in 9 ps and then to 100 K, and relaxed it. r²SCAN at 500 eV (PAW, Γ point, dipole correction) then relaxed it for up to 12 steps, towards 0.12 eV/Å. Atoms tagged 0 stayed where the potentials put them, and those tagged 2 moved as one body. The undoped stacks' and crystalline oxides' values were calculated beforehand in the DFT code, with the same PAW files. A threshold shift is the vacuum step of a blank, which is the same stack with a layer of HfO₂, less this stack's. In trials with Tc alone, no chain of bonds joined the silica to the hafnia in 8 of 11 cells. The shift of such a cell is that of two separate faces with the oxide between them, and not of a bonded gate stack.", "check_against_measurements": "This method missed its check: for six elements, differences between mean shifts were 0.32 V off, where 0.25 was allowed and predicting no change gives 0.44. That supports a large change's direction, and not its size. The other quantities are unchecked. No measured shift was compared for Ge. No measured shift was compared for Tc.", "limits": "There is no silicon channel, gate metal or fixed charge, and the layer was put at the interface by hand. The potentials have no explicit long-range electrostatics. PET-MAD's energies favour large dipoles more than r²SCAN's do, so it probably exaggerates differences between layers. The slab's free faces can set its gap. The melt's height is fixed by an assumed volume for each oxide, which the added thickness mostly repeats.", "note": "This is one small glass. Its step scatters from glass to glass by 0.6 to 1.2 V, depending on the layer, so only the mean of many is a prediction. A state's shares are as the DFT code divides it among the atoms, and another division would give other shares.", "zero_of_the_shifts": "The blank only adds HfO₂ to HfO₂, which should shift nothing, yet its vacuum step lies 0.26 ± 0.05 V from that of the stack with no layer, for an unknown cause. So the zero of these shifts is unsure by about that much, and those from the blank were mostly more negative than the measured ones.", "r2SCAN": {"vacuum_step_hafnia_less_silica_eV": -2.502, "slab_gap_eV": 0.78, "highest_filled_state_shares": {"O": 0.96, "Si": 0.04, "Hf": 0.0, "Tc": 0.0, "Ge": 0.0}, "lowest_empty_state_shares": {"O": 0.45, "Si": 0.0, "Hf": 0.01, "Tc": 0.54, "Ge": 0.0}, "threshold_shift_V": 0.645, "largest_force_left_eV_per_angstrom": 0.524, "dopants": {"Ge": {"effective_coordination_number": 4.36, "oxygen_bond_angstrom": 1.779, "share_of_its_oxygens_on_Si": 0.22, "share_of_its_oxygens_on_Hf": 0.56}, "Tc": {"effective_coordination_number": 3.84, "oxygen_bond_angstrom": 1.721, "share_of_its_oxygens_on_Si": 0.0, "share_of_its_oxygens_on_Hf": 0.33}}, "Si_O_Si_bridges": 47, "oxygens_on_one_Si": 2, "O_O_bonds": 0}, "structure_from_the_learned_potentials": {"cell_angstrom": [10.5, 10.5, 32.0], "elements": "O O Si O Si O O O O O Si Si O O O O O O O Si O O Si O O O O O Si O O O O Si O Si O Si O O Si O O O Si O O O Si O Si Si Si Si Si O O O O O O O O O Si Si Si Si O Si O Si Hf O O O Hf Hf O O O O O O Hf Hf O O O O O O O O O O O O O O O Hf Hf O O Hf Hf O O Hf Hf O O O Hf O O Hf Hf Hf O Hf O O O O O Hf O O Hf Hf O Hf O O O O Hf Hf O O Hf Hf O Tc Tc O Tc O O O O O O O O O O O O O O O O O O O Tc Ge O O O Tc Tc O Ge", "tags": "000100110111100000111011001101010000010101100100101111111100111110000000112212212121222121111221222222112111122221221122112121122211211112121112111111111111111111111111111111111", "positions_angstrom": [[3.497, 2.172, 6.458], [4.709, 10.22, 8.785], [0.591, 2.062, 8.82], [7.49, 2.585, 9.458], [2.102, 1.363, 6.468], [1.678, 7.81, 5.36], [0.658, 2.104, 10.426], [3.327, 3.811, 11.81], [9.574, 1.588, 8.476], [8.607, 0.449, 10.658], [6.996, 4.028, 9.906], [9.504, 5.204, 11.529], [5.734, 3.841, 10.877], [1.025, 2.388, 5.803], [9.637, 4.157, 6.551], [4.038, 8.484, 6.012], [7.383, 0.137, 8.427], [5.687, 0.768, 6.618], [4.714, 8.354, 10.979], [4.638, 4.724, 11.648], [10.323, 5.963, 10.345], [10.448, 8.305, 9.093], [4.628, 1.026, 9.769], [8.139, 4.712, 10.799], [1.365, 6.654, 7.741], [8.922, 6.267, 8.172], [8.317, 7.693, 10.41], [2.345, 7.796, 10.004], [2.509, 8.99, 6.118], [8.847, 9.229, 12.572], [2.26, 10.498, 5.593], [3.324, 1.349, 10.673], [4.19, 7.248, 8.389], [8.236, 1.189, 9.295], [9.948, 6.637, 5.825], [6.011, 10.142, 7.759], [7.526, 5.428, 6.131], [3.902, 7.345, 10.0], [5.747, 3.474, 6.533], [5.273, 9.855, 13.019], [4.978, 2.168, 7.072], [9.054, 6.419, 12.564], [10.277, 3.902, 12.119], [4.911, 2.234, 8.716], [9.001, 5.64, 6.68], [6.746, 7.688, 12.535], [5.216, 6.1, 6.493], [1.629, 1.094, 8.017], [0.37, 2.375, 12.005], [0.963, 3.523, 8.18], [5.266, 8.337, 12.518], [9.479, 7.054, 9.468], [5.754, 0.785, 12.48], [3.255, 2.224, 12.072], [8.281, 7.777, 12.047], [4.178, 5.917, 10.674], [4.363, 7.568, 13.621], [1.793, 2.069, 12.741], [6.573, 4.87, 8.586], [2.074, 9.091, 7.671], [7.299, 0.961, 12.932], [5.813, 0.828, 10.853], [9.873, 1.3, 12.697], [4.576, 1.812, 12.953], [8.656, 0.33, 12.261], [6.244, 4.941, 6.979], [4.938, 7.596, 7.021], [1.471, 7.997, 8.666], [6.199, 8.6, 7.293], [1.042, 6.544, 6.142], [1.518, 5.007, 5.858], [0.704, 3.779, 6.578], [9.664, 8.874, 22.347], [6.251, 10.344, 21.024], [6.264, 6.462, 24.825], [9.764, 3.939, 24.635], [6.282, 3.7, 22.457], [8.013, 5.346, 25.117], [8.009, 9.226, 26.571], [7.998, 10.264, 23.003], [6.263, 3.937, 24.633], [8.059, 5.026, 22.911], [2.763, 6.461, 24.826], [9.389, 10.071, 20.904], [4.513, 5.347, 25.117], [1.012, 0.099, 25.103], [8.016, 6.787, 26.637], [7.971, 2.492, 22.514], [9.762, 1.218, 24.817], [4.498, 10.325, 23.007], [3.564, 9.122, 18.502], [7.838, 10.335, 18.866], [4.484, 5.072, 22.993], [4.51, 9.227, 26.574], [4.513, 6.786, 26.64], [0.986, 5.082, 22.987], [6.26, 9.19, 24.621], [4.511, 3.973, 26.586], [9.763, 6.464, 24.815], [4.511, 1.531, 26.631], [9.763, 9.193, 24.619], [6.264, 7.936, 26.207], [4.389, 6.133, 21.182], [7.581, 6.471, 19.105], [2.763, 9.187, 24.62], [8.179, 6.14, 20.957], [9.71, 3.598, 22.545], [8.175, 2.389, 19.198], [1.81, 4.294, 16.85], [1.012, 5.347, 25.116], [9.763, 7.934, 26.202], [1.014, 3.973, 26.588], [1.012, 1.53, 26.633], [9.97, 2.01, 21.155], [2.763, 7.936, 26.208], [2.762, 1.214, 24.815], [1.205, 0.466, 19.798], [2.832, 8.932, 22.383], [9.763, 2.68, 26.215], [6.262, 2.68, 26.213], [4.558, 2.559, 22.818], [6.049, 6.35, 17.877], [8.011, 3.973, 26.589], [9.169, 8.389, 17.385], [2.761, 3.937, 24.632], [6.212, 4.275, 18.053], [6.212, 5.24, 21.069], [4.511, 0.098, 25.101], [1.008, 6.786, 26.637], [6.262, 1.214, 24.819], [4.579, 1.135, 21.333], [2.775, 3.617, 22.621], [8.012, 1.531, 26.635], [0.973, 6.222, 21.312], [1.064, 10.361, 22.706], [9.843, 7.368, 20.92], [4.631, 7.805, 22.299], [1.011, 9.226, 26.573], [8.037, 1.063, 20.934], [8.012, 0.1, 25.102], [2.764, 4.924, 21.083], [7.74, 7.76, 22.171], [6.299, 9.1, 22.557], [2.762, 2.68, 26.211], [2.108, 0.546, 17.301], [7.812, 9.37, 17.439], [2.556, 7.536, 18.628], [3.266, 10.033, 20.83], [0.81, 4.426, 18.192], [7.845, 10.362, 16.081], [5.297, 5.097, 13.083], [0.255, 4.917, 14.647], [3.088, 5.408, 14.746], [2.915, 6.818, 17.165], [3.86, 1.387, 19.147], [1.059, 7.448, 15.274], [5.977, 1.524, 17.657], [0.982, 2.566, 22.988], [1.048, 3.049, 19.129], [1.153, 8.46, 18.452], [1.101, 7.834, 22.619], [7.964, 2.83, 16.436], [5.626, 6.066, 15.884], [4.547, 6.574, 19.149], [9.701, 4.549, 17.706], [1.393, 6.505, 12.719], [9.821, 4.851, 20.936], [6.351, 8.341, 17.399], [2.658, 0.204, 18.841], [1.016, 1.291, 21.616], [1.337, 5.934, 19.118], [6.106, 2.38, 20.847], [2.635, 7.461, 20.641], [7.095, 2.758, 17.858], [1.423, 6.086, 14.351], [2.636, 2.009, 21.322], [4.71, 6.048, 14.437]]}, "structure_after_r2SCAN": {"cell_angstrom": [10.5, 10.5, 32.0], "elements": "O O Si O Si O O O O O Si Si O O O O O O O Si O O Si O O O O O Si O O O O Si O Si O Si O O Si O O O Si O O O Si O Si Si Si Si Si O O O O O O O O O Si Si Si Si O Si O Si Hf O O O Hf Hf O O O O O O Hf Hf O O O O O O O O O O O O O O O Hf Hf O O Hf Hf O O Hf Hf O O O Hf O O Hf Hf Hf O Hf O O O O O Hf O O Hf Hf O Hf O O O O Hf Hf O O Hf Hf O Tc Tc O Tc O O O O O O O O O O O O O O O O O O O Tc Ge O O O Tc Tc O Ge", "tags": "000100110111100000111011001101010000010101100100101111111100111110000000112212212121222121111221222222112111122221221122112121122211211112121112111111111111111111111111111111111", "positions_angstrom": [[3.497, 2.172, 6.458], [4.709, 10.22, 8.785], [0.591, 2.062, 8.82], [7.48, 2.577, 9.456], [2.102, 1.363, 6.468], [1.678, 7.81, 5.36], [0.641, 2.138, 10.433], [3.256, 3.735, 11.63], [9.574, 1.588, 8.476], [8.597, 0.445, 10.659], [6.994, 4.02, 9.896], [9.49, 5.2, 11.532], [5.732, 3.848, 10.868], [1.025, 2.388, 5.803], [9.637, 4.157, 6.551], [4.038, 8.484, 6.012], [7.383, 0.137, 8.427], [5.687, 0.768, 6.618], [4.733, 8.357, 10.936], [4.553, 4.675, 11.56], [10.316, 5.965, 10.359], [10.448, 8.305, 9.093], [4.62, 1.018, 9.757], [8.15, 4.675, 10.793], [1.365, 6.654, 7.741], [8.922, 6.267, 8.172], [8.308, 7.692, 10.403], [2.342, 7.807, 10.004], [2.509, 8.99, 6.118], [8.81, 9.231, 12.576], [2.26, 10.498, 5.593], [3.296, 1.259, 10.66], [4.19, 7.248, 8.389], [8.236, 1.189, 9.295], [9.948, 6.637, 5.825], [6.011, 10.142, 7.759], [7.526, 5.428, 6.131], [3.891, 7.354, 9.983], [5.747, 3.474, 6.533], [5.269, 9.858, 12.997], [4.978, 2.168, 7.072], [9.004, 6.404, 12.553], [10.296, 3.934, 12.182], [4.911, 2.234, 8.716], [9.001, 5.64, 6.68], [6.721, 7.666, 12.523], [5.216, 6.1, 6.493], [1.629, 1.094, 8.017], [0.356, 2.39, 12.013], [0.963, 3.523, 8.18], [5.26, 8.347, 12.474], [9.48, 7.055, 9.464], [5.737, 0.796, 12.465], [3.214, 2.174, 12.026], [8.257, 7.774, 12.035], [4.124, 5.921, 10.661], [4.308, 7.584, 13.541], [1.775, 2.047, 12.747], [6.573, 4.87, 8.586], [2.074, 9.091, 7.671], [7.281, 0.974, 12.928], [5.805, 0.844, 10.845], [9.847, 1.316, 12.699], [4.541, 1.815, 12.926], [8.636, 0.336, 12.257], [6.244, 4.941, 6.979], [4.938, 7.596, 7.021], [1.471, 7.997, 8.666], [6.199, 8.6, 7.293], [1.042, 6.544, 6.142], [1.518, 5.007, 5.858], [0.704, 3.779, 6.578], [8.914, 8.356, 22.232], [5.506, 9.816, 20.879], [5.515, 5.918, 24.694], [9.015, 3.395, 24.504], [5.534, 3.166, 22.322], [7.265, 4.802, 24.986], [7.261, 8.682, 26.44], [7.242, 9.739, 22.877], [5.515, 3.393, 24.502], [7.308, 4.49, 22.795], [2.015, 5.917, 24.696], [8.64, 9.548, 20.795], [3.764, 4.803, 24.986], [0.263, -0.445, 24.972], [7.268, 6.243, 26.506], [7.22, 1.972, 22.364], [9.014, 0.674, 24.686], [3.725, 9.789, 22.846], [2.971, 8.51, 18.346], [7.218, 10.091, 18.722], [3.733, 4.536, 22.858], [3.762, 8.683, 26.444], [3.765, 6.242, 26.509], [0.254, 4.535, 22.856], [5.512, 8.646, 24.491], [3.763, 3.429, 26.455], [9.015, 5.92, 24.684], [3.762, 0.987, 26.501], [9.015, 8.649, 24.489], [5.515, 7.392, 26.077], [3.657, 5.586, 21.054], [6.881, 6.08, 19.066], [2.015, 8.643, 24.49], [7.448, 5.63, 20.88], [8.962, 3.067, 22.421], [7.437, 2.091, 19.161], [0.729, 3.902, 16.518], [0.263, 4.803, 24.985], [9.015, 7.39, 26.071], [0.265, 3.429, 26.457], [0.264, 0.986, 26.503], [9.229, 1.498, 21.023], [2.015, 7.392, 26.077], [2.014, 0.67, 24.685], [0.433, 0.059, 19.659], [2.086, 8.386, 22.266], [9.014, 2.136, 26.084], [5.514, 2.136, 26.082], [3.814, 2.019, 22.69], [5.408, 5.96, 17.801], [7.263, 3.429, 26.459], [8.492, 8.032, 17.32], [2.013, 3.393, 24.501], [5.625, 3.904, 17.786], [5.475, 4.708, 20.934], [3.763, -0.446, 24.97], [0.26, 6.242, 26.506], [5.514, 0.67, 24.688], [3.837, 0.618, 21.184], [2.028, 3.083, 22.495], [7.264, 0.987, 26.505], [0.231, 5.68, 21.179], [0.341, 9.823, 22.546], [9.112, 6.847, 20.844], [3.893, 7.273, 22.148], [0.263, 8.682, 26.443], [7.298, 0.554, 20.765], [7.264, -0.444, 24.971], [2.036, 4.378, 20.946], [6.996, 7.237, 22.085], [5.556, 8.58, 22.425], [2.014, 2.136, 26.08], [1.363, -0.285, 17.205], [7.132, 9.009, 17.365], [1.924, 7.051, 18.533], [2.499, 9.467, 20.627], [-0.095, 4.026, 17.969], [7.076, 9.884, 15.934], [5.091, 4.998, 13.061], [-0.028, 6.112, 14.941], [2.734, 5.634, 14.543], [2.047, 6.218, 17.085], [3.072, 0.868, 18.965], [1.64, 8.281, 15.217], [5.31, 1.161, 17.566], [0.234, 2.02, 22.874], [0.156, 2.591, 18.81], [0.531, 8.007, 18.477], [0.398, 7.285, 22.508], [7.434, 2.261, 16.355], [5.236, 5.902, 15.817], [3.797, 6.065, 19.0], [8.756, 4.28, 17.68], [1.165, 7.219, 12.742], [9.085, 4.334, 20.827], [5.667, 8.022, 17.514], [1.892, -0.356, 18.785], [0.265, 0.778, 21.488], [0.578, 5.418, 18.995], [5.336, 1.858, 20.71], [1.918, 6.904, 20.52], [6.475, 2.354, 17.719], [1.358, 6.848, 14.368], [1.896, 1.475, 21.204], [4.452, 6.019, 14.301]]}, "run_times": ["melt and quench of 2 cells with the learned potential PET-MAD, 64 runs (177 atoms): 2,318 to 9,558 s each on 4 vCPUs (AMD EPYC, Intel Xeon).", "r²SCAN relaxation, 124 runs (177 atoms): 171 to 2,116 s each on 16 vCPUs (AMD EPYC, Intel Xeon).", "HSE06 single point, 3 runs (177 atoms): 938 to 993 s each on 16 vCPUs (AMD EPYC)."]}